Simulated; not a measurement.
{"formula": "Sr2AgAuSb2", "space_group": "P-6m2", "property": "electric field gradients and quadrupole couplings", "method": {"name": "r²SCAN+rVV10", "program": "dft", "known_error": "These runs use's own PAW data, which differ from the ground state's."}, "notes": ["The gradients are for atoms at rest. Vzz is the tensor's principal value of largest size. A coupling is the size of eQVzz/h, for the isotope's tabulated quadrupole moment Q (Stone, IAEA, INDC(NDS)-0833, 2021). A site's number counts its element's sites in the structure's order.", "Spin–orbit coupling is left out, which can move the gradients at and beside Au and Sb. In our tests it moved some heavy elements' by next to nothing, and Bi's in Bi₂Se₃ by over half."], "caution": "Some of these results are doubtful; see the notes after them.", "values": {"sites": {"Sr": {"Vzz_1e21_V_per_m2": 0.16, "asymmetry": 0.0, "isotope": "87Sr", "quadrupole_coupling_size_MHz": 1.19, "highest_NQR_line_MHz": 0.198}, "Ag": {"Vzz_1e21_V_per_m2": 17.1, "asymmetry": 0.0}, "Au": {"Vzz_1e21_V_per_m2": 38.0, "asymmetry": 0.0, "Vzz_axis": "along c", "isotope": "197Au", "quadrupole_coupling_size_MHz": 502, "highest_NQR_line_MHz": 251}, "Sb1": {"Vzz_1e21_V_per_m2": -23.8, "asymmetry": 0.0, "isotope": "121Sb", "quadrupole_coupling_size_MHz": 313, "highest_NQR_line_MHz": 93.8}, "Sb2": {"Vzz_1e21_V_per_m2": -12.0, "asymmetry": 0.0, "isotope": "121Sb", "quadrupole_coupling_size_MHz": 157, "highest_NQR_line_MHz": 47.2}}}, "structure": {"cell": {"a": 4.728, "c": 8.628}, "sites": [["Sr", "2g", 0, 0, 0.251], ["Ag", "1c", "1/3", "2/3", 0], ["Au", "1f", "2/3", "1/3", 0.5], ["Sb", "1d", "1/3", "2/3", 0.5], ["Sb", "1e", "2/3", "1/3", 0]], "relaxed_in": "r²SCAN+rVV10", "starting_structure": "a calculated one from the Open Quantum Materials Database"}, "ground_state": {"method": "r²SCAN+rVV10", "program": "dft", "energy_above_hull_meV_per_atom": 1, "magnetic_order": "none"}, "notes_on_the_results": {"notes": ["By Löwdin's projections in the DFT code, Au's d orbitals hold 9.69 electrons, and dxy + dx²−y² − (dxz + dyz)/2 − dz² is −0.06, with z along the axis of Vzz. These counts move charge from anions to cations, so they compare only between sites with like neighbours, and to about 0.03 electron. A positive imbalance makes Vzz more positive, but uneven p orbitals, which aren't counted, often outweigh it.", "The gradient at Au is less sure than the known error says. Those of linear gold(I) were 11 to 38% too small, and those of square-planar gold(III) up to 1.9 mm/s off, most of all where the measured one is near zero.", "At Sr, Ag, Sb1 and Sb2, a coarser mesh of k-points may change the gradient by up to a quarter, or by 0.04 × 10²¹ V/m² where it is small."]}, "run_times": {"this_property": ["r²SCAN+rVV10 single point with electric field gradients (6 atoms, 2,890 k-points): 2.2 min on 4 vCPUs (Intel Xeon).", "r²SCAN+rVV10 single point with electric field gradients on a coarser k-mesh as a check (6 atoms, 1,568 k-points): 27 s on 4 vCPUs (Intel Xeon).", "r²SCAN+rVV10 single point (6 atoms, 726 k-points): 28 s on 4 vCPUs (AMD EPYC).", "Together these used 12 vCPU-minutes."]}}